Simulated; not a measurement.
{"formula": "Rb2VBr2Cl4", "space_group": "I4/mmm", "property": "relaxed structure and formation energy", "method": {"name": "r²SCAN+U+rVV10 (U = 1 eV on V)", "program": "dft", "known_error": "On oxides and halides with a U in our tests, it missed measured formation enthalpies by 0.03 eV per atom and volumes by 2% on average. Its competing phases and elements may have used any of our builds. Put on one zero, their energies agreed within 0.13 meV per atom in nine of ten, but about one magnetic run in fifty ended in another state."}, "notes": ["A learned potential took the relaxation's first steps, and DFT finished it. No distortion of lower symmetry was looked for, except any that an order of spins or orbitals brings, so the crystal may be unstable against one.", "The hull is built from a list of measured and predicted phases of these elements, in the same method. Most of those were relaxed by a learned potential and then loosely by DFT, which in a few left the potential's cell as it was.", "The energies of the metals with a U, and of O₂, F₂ and Cl₂, each have a shift that is fitted to measured formation enthalpies.", "The formation energy is relative to bcc Rb, V's fitted energy, solid Br₂ and Cl₂'s fitted energy.", "Our list of phases has no other structure of this formula, so none was compared.", "In our tests on five chlorides and bromides, the gap in r²SCAN with a U was up to 1.5 eV too narrow.", "r²SCAN+U+rVV10 can choose the wrong magnetic order, or give one to a crystal that really has none.", "A U can give moments to a compound with one d electron that really has none, as it does the metal SrVO₃, and VO₂, whose ions really pair."], "caution": "Some of these results are doubtful; see the notes after them.", "structure": {"cell": {"a": 7.039, "c": 10.101}, "sites": [["Rb", "4d", 0, 0.5, 0.25], ["V", "2a", 0, 0, 0], ["Br", "4e", 0, 0, 0.2482], ["Cl", "8h", 0.2317, 0.2317, 0]], "relaxed_in": "r²SCAN+U+rVV10 (U = 1 eV on V)", "before_relaxation": {"source": "a calculated one from the Alexandria database", "space_group": "I4/mmm", "cell": {"a": 7.318, "c": 10.416}, "sites": [["Rb", "4d", 0, 0.5, 0.25], ["V", "2a", 0, 0, 0], ["Br", "4e", 0, 0, 0.2421], ["Cl", "8h", 0.2242, 0.2242, 0]]}}, "values": {"formation_energy_eV_per_atom": -1.657, "energy_above_hull_meV_per_atom": 14, "band_gap_eV": 0.86, "gap_is_direct": true, "least_direct_gap_eV": 0.86, "density_g_per_cm3": 3.47, "volume_Å3_per_atom": 27.81, "magnetic_order": "ferromagnetic", "kind_of_order_is_decided_in_this_method": false, "net_moment_μB_per_formula_unit": 1.0, "dimensions_of_bonding": 3, "is_polar": false, "nearest_neighbours_Å": {"V–Cl": 2.31, "V–Br": 2.51, "Rb–Br": 3.52}, "neighbours": {"Rb": "4 Br at 3.52 Å and 8 Cl at 3.55 Å [RbBr₄Cl₈ cuboctahedron]", "V": "4 Cl at 2.31 Å and 2 Br at 2.51 Å [VCl₄Br₂ octahedron]", "Br": "1 V at 2.51 Å and 4 Rb at 3.52 Å", "Cl": "1 V at 2.31 Å and 4 Rb at 3.55 Å"}, "lowest_mixture_of_other_formulas": [{"formula": "Rb3V2Cl9", "space_group": "P6_3/mmc", "share_of_atoms": 0.691, "formation_energy_eV_per_atom": -1.888, "structure_is_by_analogy": true}, {"formula": "RbBr3", "space_group": "Pnma", "share_of_atoms": 0.222, "formation_energy_eV_per_atom": -1.063, "structure_is_by_analogy": true}, {"formula": "Rb3V2Br9", "space_group": "P6_3/mmc", "share_of_atoms": 0.086, "formation_energy_eV_per_atom": -1.499, "structure_is_from": "the Materials Project"}], "energy_above_that_mixture_meV_per_atom": 14}, "notes_on_the_results": {"notes": ["The relaxed crystal is itself among the listed phases, one from Alexandria.", "The magnetic order is undecided, since the lowest states are too close to rank with confidence. The spins lie 7.0 Å or more apart and hardly couple, so they would be paramagnetic at all but the lowest temperatures.", "The gap depends on the order: in r²SCAN+U+rVV10 and on the same k-points, another state, with opposed spins and no net moment, has a gap that is 0.23 eV wider.", "Occupations of the d shells' natural orbitals, out of 1 for each spin, with U = 1 eV on V: V, majority 0.99, 0.43 × 2, 0.21, 0.19 and minority 0.36, 0.35, 0.15 × 2, 0.10.", "The electrons with a U may settle in several states, and this is the lowest that a search found in this cell. The orbitals with a U have less symmetry than the starting structure, and the atoms were free to follow.", "The band gap is direct, at the zone-boundary point k = (0, 0, 1). Both edges of the gap belong to the majority spin. Here k is in the reciprocal axes of the conventional cell."]}, "run_times": {"relaxation_and_ground_state": ["The learned potential PET-OMat, first guess at the structure, which DFT may not use (9 atoms): 9 s on 4 vCPUs (AMD EPYC).", "r²SCAN+U+rVV10 single point (9 atoms, 75 k-points, spin-polarised): 73 s on 4 vCPUs (Intel Xeon).", "r²SCAN+U+rVV10 search for the lowest filling of the orbitals, 2 runs (9 atoms, 2×2×2 k-mesh, spin-polarised, light settings): 16 s to 3.9 min each on 4 vCPUs (Intel Xeon).", "r²SCAN+U+rVV10 single point, 8 runs (9 atoms): from 8 s (3×3×3 k-mesh, spin-polarised, light settings) to 28 s (75 k-points, spin-polarised) on 4 vCPUs (Intel Xeon), summing to 2.2 min.", "r²SCAN+U+rVV10 single point, 4 runs (spin-polarised): from 11 s (18 atoms, 36 k-points, light settings) to 14 s (18 atoms, 32 k-points, light settings) on 16 vCPUs (Intel Xeon), summing to 49 s.", "r²SCAN+U+rVV10 relaxation, 4 runs (spin-polarised): from 11 s (9 atoms, 144 k-points, 2 steps) to 43 s (18 atoms, 72 k-points, 2 steps) on 16 vCPUs (Intel Xeon), summing to 84 s.", "r²SCAN+U+rVV10 single point with band energies, 2 runs (9 atoms, 144 k-points, spin-polarised): 17 s (bands at 4 k-points) and 18 s (bands at 101 k-points) on 16 vCPUs.", "Together these used 76 vCPU-minutes."]}}